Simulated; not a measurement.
{"formula": "AlO(OH)", "space_group": "Pmn2_1", "property": "relaxed structure and ground state", "method": {"name": "PBE0", "program": "dft", "in_general": "The crystal is relaxed with density functional theory in a plane-wave PAW code, using PBE0, a hybrid functional with a quarter of exact exchange, with spin. DFT starts from a learned potential's guess (PET-MAD or PET-OMat) where that lies near the starting structure, and from the starting structure too where the guess goes far. A few collinear magnetic orders are tried wherever a moment survives, and the relaxation keeps the starting symmetry unless such an order lowers it. All this is at 0 K, for perfectly ordered crystals, without zero-point energy, spin–orbit coupling, a Hubbard U or long-range dispersion forces. Here r²SCAN relaxes each crystal first and searches its magnetic orders. PBE0 then relaxes it again on a coarser k-mesh, and its energy is corrected to the usual mesh by the change that r²SCAN shows between the two. In HSE06, where we tested it, that leaves an error of about 2 meV per atom in an insulator, and up to 20 in a metal. Where both functionals give a crystal no moments and a gap of over 0.15 eV, and r²SCAN shows that the coarser mesh displaces its structure, that is corrected in the same way."}, "structure": {"cell": {"a": 2.829, "b": 4.231, "c": 4.715}, "sites": [["Al", "2a", 0, 0.2219, 0], ["O", "2a", 0, 0.0001, 0.3406], ["O", "2a", 0, 0.5021, 0.6445], ["H", "2a", 0, 0.3101, 0.5178]], "relaxed_in": "PBE0", "starting_structure": "a measured one from the Crystallography Open Database", "before_relaxation": {"space_group": "Pmn2_1", "cell": {"a": 2.832, "b": 4.224, "c": 4.712}, "sites": [["Al", "2a", 0, 0.2251, 0], ["O", "2a", 0, 0.0013, 0.344], ["O", "2a", 0, 0.5008, 0.647], ["H", "2a", 0, 0.3002, 0.5166]]}}, "values": {"volume_Å3_per_atom": 7.05, "density_g_per_cm3": 3.53, "formation_energy_eV_per_atom": -2.373, "band_gap_eV": 8.63, "least_direct_gap_eV": 8.63, "magnetic_order": "none"}, "measured": ["Measured at an unlisted temperature: a = 2.832 Å, b = 4.224 Å and c = 4.712 Å (Komatsu et al., Physics and Chemistry of Minerals 38, 727, 2011; COD 1544547). That crystal was made under high pressure. The relaxed volume is 0.1% larger. In the measured cell, the relaxed fractional coordinates put every atom within 0.05 Å of its measured place."], "notes_on_the_results": {"notes": ["Relaxed AlO(OH): space group Pmn2_1, 8 atoms in the primitive cell, 7.05 Å³ per atom, 3.53 g/cm³", "Neighbours: Al has 6 O (3 at 1.86, 2 at 1.96 and 1 at 2.05 Å) [AlO₆ octahedron, uneven bonds, angles 84 to 99°]. O1 has 1 H at 1.56 Å on another atom and 3 Al at 1.86 Å. O2 has 1 H at 1.01 Å and 3 Al (2 at 1.96 and 1 at 2.05 Å). H has 1 O at 1.01 Å, and faces 1 O at 1.56 Å (O–H···O 176°). The shortest Al–Al distance is 2.83 Å.", "Formation energy: −2.373 eV per atom, from fcc Al (space group Fm-3m), O₂ molecules and H₂ molecules.", "Magnetism: no moments.", "r²SCAN had relaxed the crystal to 7.05 Å³ per atom.", "Band gap (PBE0): 8.63 eV, direct, at Γ. On this structure r²SCAN's gap is 6.86 eV, from the zone-boundary point k = (0, 0.5, 0) to Γ, and its least direct gap is 6.87 eV. Here k is in the reciprocal axes of the conventional cell."]}, "run_times": {"this_calculation": ["r²SCAN single point, 4 runs (8 atoms): from 4 s (54 k-points) to 7 s (672 k-points) on 4 vCPUs (AMD EPYC), summing to 22 s.", "r²SCAN relaxation (8 atoms, 144 k-points, 6 steps): 9 s on 4 vCPUs (AMD EPYC).", "PBE0 relaxation (8 atoms, 54 k-points, 7 steps): 8 s on 16 vCPUs (AMD EPYC).", "r²SCAN single point with band energies, 2 runs (8 atoms, 144 k-points): 3 s (bands at 16 k-points) and 8 s (bands at 177 k-points) on 4 vCPUs (AMD EPYC).", "PBE0 single point with band energies (8 atoms, 108 k-points, bands at 1 k-point): 5 s on 16 vCPUs (AMD EPYC).", "Together these used 6.3 vCPU-minutes."]}}